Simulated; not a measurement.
{"formula": "CaMgMnO4F", "space_group": "C2/c", "property": "altermagnetism and spin splitting", "method": {"name": "r²SCAN+U (U = 1.7 eV on Mn)", "program": "dft", "known_error": "Its classing of a given order agreed with a second analysis for all 137 antiferromagnets in our tests, so it is as sure as the calculated order and structure."}, "notes": ["These values belong to the calculated collinear order, which may well not be the real one, and another order would have others.", "The remaining notes are on the crystal's structure and ground state.", "In our tests on oxides, the gap in r²SCAN with a U missed measured ones by 0.5 eV on average, and was about as often too wide as too narrow.", "r²SCAN+U can choose the wrong magnetic order, or give one to a crystal that really has none."], "structure": {"cell": {"a": 6.714, "b": 8.922, "c": 7.041, "beta": 113.38}, "sites": [["Ca", "4e", 0, 0.3329, 0.25], ["Mg", "4a", 0, 0, 0], ["Mn", "4e", 0, 0.6792, 0.25], ["O", "8f", 0.1142, 0.2156, 0.6189], ["O", "8f", 0.1774, 0.439, 0.9209], ["F", "4e", 0, 0.0807, 0.25]], "relaxed_in": "r²SCAN+U (U = 1.7 eV on Mn)", "starting_structure": "a calculated one from the Open Quantum Materials Database"}, "values": {"is_altermagnet": false, "largest_spin_moment_within_a_sphere_μB": 1.56}, "ground_state": {"method": "r²SCAN+U", "program": "dft", "energy_above_hull_meV_per_atom": 91, "magnetic_order": "antiferromagnetic"}, "notes_on_the_results": {"notes": ["In the calculated order, spins are opposed in all of the Mn–Mn pairs at 3.98 Å and in all at 4.76 Å. The real crystal's pattern can be another.", "It isn't an altermagnet, since an inversion takes one spin's atoms to the other's, which makes the two spins' bands the same at every k-point. None of the orders that were searched is one."]}}